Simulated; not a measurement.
{"film": "amorphous Ga–Zn oxide (Ga:Zn = 5:1)", "defect": "an oxygen vacancy", "method": "Plane-wave PAW DFT in VASP 6.6.1, with the potentials In_d, Ga_d_GW, Zn, O and H, at 450 eV, in a periodic amorphous cell of about 72 metal atoms, made self-consistent at the one k-point (¼, ¼, ¼). Each run begins with a rough one in PBEsol, which in a charged cell gives a BRMIX warning, as it starts from neutral atoms. Every run is a single point at a structure that r²SCAN relaxed in our DFT code, in a cell that a learned potential had quenched. A defect's structure is a minimum from a search about one site. It needn't be the lowest there, nor its charge the stable one. The cell has one defect for about 100 O, and a uniform background cancels any charge. Its O are matched to the perfect film's by the least movement, which also names any vacant site, and a distance from the defect is from the nearest of that site and its H. The O K edge is the absorption of X-rays by one O's 1s electron, in the dipole approximation, as the mean of three polarisations. The cell is made self-consistent, without spin, with a whole 1s electron or half of one taken from that O and from the cell, in the meta-GGA r²SCAN or LAK. With that density held, the empty levels are found at four special k-points. A line's energy is its level, plus the cost in total energy of the whole hole in the same functional, plus one constant for each method, which puts crystalline ZnO's highest peak at 537.6 eV, the median of seven published spectra, which span 1.1 eV. Lines are Gaussians, 1 eV wide at half height, and there are no vibrations or excitations of a second electron. Everything is for 528 to 548 eV. The edge is where the cross-section first reaches 0.25 Mb, the mean energy is weighted by it, and a peak is a maximum that stands out by 3% of the highest. An initial-state shift is the depth of r²SCAN's 1s level with no hole, less the mean in the perfect cell. For that, the levels of the half of the atoms that lie furthest from the defect are aligned with the perfect cell's. The O is the hydroxyl's, or at a vacancy the one within 4 Å whose level the vacancy changes most, up or down. It's compared with the O at the same site of the perfect film. A film's spectrum would be the mean over all its O. The initial-state shifts aren't corrected for the charged defect's periodic images or background. In, Ga and Zn count as bonded to O within 2.65, 2.35 and 2.5 Å, and to H within 2.45, 2.2 and 2.25, and H to O within 1.3.", "film's_making": "The film is modelled by 8 cubic, periodic and stoichiometric cells of 174 atoms, with no surface and no hydrogen of their own. A learned potential cooled each from a melt, at 10 K/ps from 1,900 to 700 K, at no pressure. r²SCAN relaxed the cells to zero pressure, though a cube keeps a shear stress of about 1 GPa, and aged them: it put a vacancy (neutral, and +2) or a proton at each O, or a hydride beside each metal atom, relaxed, undid that and relaxed again, and kept any form that was over 0.04 eV lower with no O–O or metal–metal bond. A wider search can still find lower ones. A sputtered or ALD film isn't made so, and its structure may differ.", "known_errors": "At three sites in r²SCAN with a whole hole, a 3×3×3 mesh in place of the four k-points changed the cross-section by 1% on average, and moved the edge and peaks by at most 0.1 eV, though a faint peak can come or go. No larger cell was tried, and no second code has repeated a spectrum.", "lab_check": "Six measured peaks of crystalline β-Ga₂O₃, In₂O₃ and Mg(OH)₂ were compared with our nearest ones. On the scale that we had fixed beforehand, from the highest peaks of ZnO and MgO, r²SCAN's with a whole hole were 1.0 eV off on average, or 30% of the peaks' spacing, which misses our bar of 15%. That matched different peaks of MgO, so after seeing the spectra we set the scale here on ZnO alone. On it the miss is 0.5 eV (15%) with a whole hole in either functional, which is no fresh test. Half a hole does as well on the oxides, but gives no separate first peak in the hydroxide. The heights weren't checked, and we found no measured spectrum of a film like these or of a defect.", "series": "O K edges: oxygen vacancies in amorphous Ga–Zn oxide (Ga:Zn = 5:1)", "cell": {"name": "cell 8, site 146", "atoms_with_no_defect": "Ga60 Zn12 O102", "side_Å": 12.8, "film's_density_g/cm³": 5.2}, "charge": "+2", "metals_about_the_vacant_site_in_the_perfect_film": "Ga2Zn", "atoms_within_4_Å_of_the_defect_or_described_below,_by_their_numbers_in_this_cell,_xyz_in_Å": "the vacant site: 0.00 0.00 0.00; O 79: -1.16 -0.40 -1.81; Zn 67: 1.13 -1.86 -0.42; Ga 7: -2.12 0.85 -0.85; O 96: 2.18 -0.72 1.02; O 109: -2.73 0.24 0.74; O 85: -0.60 2.28 1.66; O 121: -0.83 -0.74 2.69; Ga 35: -1.76 0.77 2.20; O 149: -1.39 2.55 -1.03; O 81: -0.53 -2.91 -0.94; O 86: 2.12 2.29 0.04; Zn 65: 1.38 2.43 -1.76; O 80: 0.68 1.24 -3.01; Ga 5: 3.01 0.98 1.07; O 112: 2.52 -1.37 -1.73; Zn 68: 1.01 -0.50 3.19; O 143: 1.95 1.23 2.85; Ga 55: -2.02 -2.02 -2.31; Ga 34: -0.84 0.29 -3.59; Ga 24: 0.82 2.67 2.80; O 130: 2.10 -3.34 0.52; Ga 15: -1.08 3.81 0.38", "about_this_form": ["The film doesn't go back once this defect is undone, so its changes include a lasting rearrangement."], "O": "atom 81", "is": "the most changed O within 4 Å", "neighbours_(and_how_many_O_each_metal_has)": "Ga at 1.91 Å (4 O), Zn at 2.03 Å (4 O), Ga at 2.13 Å (5 O), Ga at 2.21 Å (5 O)", "from_the_defect_Å": 3.1, "in_the_perfect_film": "Ga at 1.85 Å (4 O), Ga at 1.92 Å (5 O), Zn at 2.02 Å (4 O)", "moved_from_there_Å": 0.18, "initial-state_shift_in_r²SCAN_eV": 0.23, "of_which_the_change_from_the_perfect_film_eV": 0.62, "absorption_in_the_perfect_film": {"cross-section_in_Mb_at_every_0.5_eV_from_528_eV": {"r²SCAN, whole hole": "0.00 0.00 0.00 0.00 0.00 0.00 0.01 0.03 0.09 0.20 0.41 0.81 1.26 1.39 1.15 0.91 0.77 0.68 0.63 0.64 0.69 0.76 0.76 0.70 0.68 0.69 0.68 0.59 0.50 0.44 0.38 0.33 0.30 0.30 0.32 0.30 0.27 0.27 0.30 0.36 0.40", "r²SCAN, half a hole": "0.00 0.00 0.00 0.00 0.00 0.00 0.02 0.04 0.09 0.18 0.32 0.56 0.90 1.17 1.22 1.15 1.01 0.87 0.74 0.73 0.85 0.93 0.87 0.82 0.88 0.96 0.91 0.78 0.70 0.61 0.49 0.42 0.39 0.40 0.38 0.33 0.32 0.33 0.38 0.43 0.43", "LAK, whole hole": "0.00 0.00 0.00 0.00 0.00 0.00 0.01 0.04 0.10 0.22 0.45 0.87 1.28 1.33 1.07 0.84 0.73 0.65 0.60 0.60 0.65 0.73 0.75 0.68 0.65 0.66 0.65 0.57 0.49 0.44 0.38 0.34 0.30 0.30 0.31 0.28 0.25 0.26 0.30 0.36 0.40"}, "peaks_in_eV_(and_Mb)": {"r²SCAN, whole hole": "534.4 (1.40), 538.7 (0.77)", "r²SCAN, half a hole": "534.9 (1.23), 538.5 (0.93), 540.6 (0.96)", "LAK, whole hole": "534.3 (1.36), 538.8 (0.75)"}, "edge_eV": {"r²SCAN, whole hole": 532.65, "r²SCAN, half a hole": 532.78, "LAK, whole hole": 532.59}, "mean_energy_eV": {"r²SCAN, whole hole": 538.61, "r²SCAN, half a hole": 539.07, "LAK, whole hole": 538.57}}, "absorption_with_the_defect": {"cross-section_in_Mb_at_every_0.5_eV_from_528_eV": {"r²SCAN, whole hole": "0.00 0.00 0.00 0.00 0.00 0.00 0.00 0.02 0.08 0.21 0.55 1.16 1.64 1.51 1.05 0.79 0.74 0.66 0.60 0.58 0.62 0.67 0.69 0.63 0.56 0.59 0.65 0.60 0.50 0.44 0.40 0.37 0.34 0.32 0.31 0.29 0.28 0.27 0.28 0.32 0.38", "r²SCAN, half a hole": "0.00 0.00 0.00 0.00 0.00 0.00 0.01 0.04 0.10 0.22 0.46 0.87 1.32 1.44 1.28 1.17 1.03 0.87 0.75 0.69 0.74 0.83 0.86 0.78 0.77 0.84 0.86 0.75 0.64 0.57 0.51 0.46 0.42 0.41 0.37 0.35 0.33 0.31 0.34 0.39 0.42", "LAK, whole hole": "0.00 0.00 0.00 0.00 0.00 0.00 0.01 0.05 0.12 0.28 0.68 1.24 1.52 1.30 0.94 0.78 0.73 0.63 0.57 0.55 0.59 0.63 0.65 0.62 0.58 0.60 0.64 0.57 0.47 0.43 0.41 0.39 0.35 0.31 0.30 0.27 0.26 0.26 0.27 0.32 0.37"}, "peaks_in_eV_(and_Mb)": {"r²SCAN, whole hole": "534.1 (1.67), 538.9 (0.69), 541.0 (0.66)", "r²SCAN, half a hole": "534.4 (1.45), 538.8 (0.87), 540.8 (0.87)", "LAK, whole hole": "534.0 (1.52), 539.0 (0.65), 541.0 (0.64)"}, "edge_eV": {"r²SCAN, whole hole": 532.59, "r²SCAN, half a hole": 532.57, "LAK, whole hole": 532.43}, "mean_energy_eV": {"r²SCAN, whole hole": 538.37, "r²SCAN, half a hole": 538.75, "LAK, whole hole": 538.33}}, "change_from_the_perfect_film_eV": {"edge": {"r²SCAN, whole hole": -0.06, "r²SCAN, half a hole": -0.21, "LAK, whole hole": -0.16}, "mean energy": {"r²SCAN, whole hole": -0.24, "r²SCAN, half a hole": -0.32, "LAK, whole hole": -0.24}}, "run_times": ["r²SCAN ground state, with core levels and field gradients, in VASP, 2 runs (173 to 174 atoms): 582 to 838 s each on 16 vCPUs (AMD EPYC, Intel Xeon).", "r²SCAN single point with a core hole, and its absorption at that density, in VASP, 2 runs (173 to 174 atoms): 1,718 to 1,842 s each on 16 vCPUs (AMD EPYC, Intel Xeon).", "r²SCAN single point with half a core hole, and its absorption at that density, in VASP, 2 runs (173 to 174 atoms): 1,802 to 2,124 s each on 16 vCPUs (Intel Xeon).", "LAK single point with a core hole, and its absorption at that density, in VASP, 2 runs (173 to 174 atoms): 1,847 to 2,217 s each on 16 vCPUs (AMD EPYC, Intel Xeon).", "LAK ground state, with core levels and field gradients, in VASP, 2 runs (173 to 174 atoms): 752 to 895 s each on 16 vCPUs (AMD EPYC, Intel Xeon)."]}